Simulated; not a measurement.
{"property": "capture of carriers at a defect's level", "host": "α-Al₂O₃", "formula": "Al2O3", "space_group": "R-3c", "defect": "a vacancy of Al", "symbol": "v_Al", "level": "(+2/+1)", "series": ["Capture at the levels of v_Al in α-Al₂O₃", "Capture at the (+2/+1) level of v_Al in α-Al₂O₃, alone and with a neighbouring defect", "Capture at the (+2/+1) level of defects on a site of Al in α-Al₂O₃", "Capture at the (+2/+1) level of a vacancy on a cation's site, in several hosts"], "method": "Every value is calculated by DFT, and not measured, in our plane-wave PAW DFT code. Each is under its method's name: the screened hybrid HSE06; DD-r²SCAN, which is r²SCAN with a share of 1/ε∞ = 0.322 of unscreened exact exchange; the middle-range hybrid HISS; or plain r²SCAN, whose gap is too narrow. The cell has 190 sites, on r²SCAN's lattice, with one mean-value k-point and smooth cutoffs centred on 510 eV (HSE06 and HISS) and 540 eV (DD-r²SCAN and r²SCAN). Each charge's start came from a search of many sites, shapes and spins in r²SCAN and HSE06, on an earlier build. HSE06 relaxed those starts. To find two states that a downhill path joins, one charge's structure is then given the other charge and relaxed. Each method relaxed both states at those spins, and followed each along the line through the minima, with closed shells kept unpolarised. Lower electronic states were searched for at both minima's structures, and not at the other points. The points take a looser SCF tolerance than the default, which moved a test's energy by under 0.2 meV. Where the carrier leaves its orbital on the defect, the difference of the two curves is extended as a straight line. Levels have Kumagai and Oba's correction (Phys. Rev. B 89, 195205), and count from that method's own band edges. The ions beyond the cell are added, as a second vibration that a point charge displaces, to the relaxation energies, Huang–Rhys factors, light, barriers and cross-sections. Cross-sections follow Alkauskas, Yan and Van de Walle (Phys. Rev. B 90, 075202), on each method's anharmonic curves. All take HSE06's electron–phonon coupling with the bands within 26 meV of the edge, uncorrected for the cell's charge, and a point charge's Sommerfeld factor at HSE06's harmonic mean mass. That analysis is by our own code. There is no spin–orbit coupling, dispersion term, vibrational entropy or narrowing of the gap by vibrations.", "lab_check": {"result": "This kind missed most of the marks that were set before it was compared with measurements. Only its levels passed. The figures are HSE06's, mostly for Si, Ge and GaN, and no gate oxide or silicon nitride was checked.", "levels": "Passed in HSE06 and DD-r²SCAN, and missed in the other two. 55 of 57 were found, and missed by 0.13 eV on average (10% of the gap), and by up to 0.67. DD-r²SCAN's missed by 0.13, HISS's by 0.18 and r²SCAN's by 0.28. Differences within a host missed by 0.14 eV, which is 90% of their mean size, though those over 0.2 eV had the right sign in 93% of pairs. The only three in oxides (Ga₂O₃ and ZnO) were all about 0.4 eV too shallow (34 to 71% of their depth). HSE06's gaps of GaN and AlN are 8% too narrow, and the other hybrids' 5 to 16% too wide. Oxides' gaps may be further off.", "relaxation_energies": "Missed. 20 were too large by 0.17 eV on average (53% of the measured mean), as an offset and not a factor, and the other hybrids' were larger still. In GaN about 0.07 eV of that comes from how the measured ones are defined. Changes within a host were good to 28%, and those over 0.1 eV had the right sign in 96% of pairs. Ten phonon energies were 37% too low, largely as they leave out the ions beyond the cell.", "light": "Missed. All 16 energies were too low, by 0.45 eV on average (17%; DD-r²SCAN's missed by 12% and HISS's by 11%) and by up to 1.3 in ZnO, though changes over 0.2 eV within a host all had the right sign. Ten widths in GaN were within 11% on average, but their order was unreliable.", "cross_sections": "Missed badly. 30 of 44 got a value. The 16 that release under three times their relaxation energy were off by a median factor of 10, and by up to 10⁵. The other 14 were off by a median factor of about 6,000, and by up to 10¹⁰ or more, nearly all too low, as were all 7 at attractive centres.", "barriers": "Missed. The cross-sections' own had a value for only 11, which missed by 0.02 eV on average, or as much as their size. Of the 16 classical barriers on the curves, 8 were under 0.1 eV, and the rest were 0.12 to 2.3 eV. So a high barrier or a small cross-section here doesn't show that the real capture is slow."}, "known_error": "A random sample, of 69 levels of 25 defects, was repeated in HSE06 in a cell about twice as large, at one k-point. In gaps over 2 eV the levels moved by 0.3% of the gap on average, the relaxation energies by 1.5% of their mean and the barriers by 5% of theirs. In narrower gaps those were 1.3%, 7% and 27%, the last mostly in a few cases. Cross-sections typically moved under twofold, but at worst by over 10⁵ (in Ge). By the later, fuller set of those repeats, about one in nine distances between the minima, and one in seven Huang–Rhys factors, moved by 10% or more. Searching 26 crossings in all coordinates changed their barriers by about 20% of their mean, and lowered 5 by over 0.1 eV. In a small cell, VASP's HSE06 repeated 172 sums of the two relaxation energies to 0.3% of their mean in the wider gaps, and to 0.5% in the narrower. In one more it ended in another electronic state, and was 55% higher. A barrier that rests on an extended curve is rough. Searching 61 defects again, with three times the random moves, found a lower state at 7 of their 183 stable charges (4%).", "definitions": "Q is the mass-weighted distance along the straight line from the higher charge's minimum (x = 0) to the lower's (x = 1). A charge's relaxation energy is its energy at the other's structure above its own minimum. Its phonon energy is from the cell's curvature along Q about that minimum, and its Huang–Rhys factor counts the phonons in its relaxation. A barrier on the curves is the least classical energy at which the two states meet, with the carrier at its band's edge. Tunnelling or a crossing off the line can make a real activation energy far lower, and a repulsive centre's field adds to it. Marcus's is (released − λ)²/4λ, for the mean relaxation energy λ, where the two are within twofold. A capture is inverted if it releases more than the final charge's relaxation energy. Light's energies are vertical ones, between the level and that band's edge. They're given where they lie in the gap and both charges keep the carrier on the defect, and don't show that it glows. A width is at half height, for a Gaussian. It takes one vibration along the line for all those in the cell, and so is narrower than they would give wherever soft and stiff ones both take part. A cross-section is for direct capture by many phonons alone, into one final structure, and is the coefficient over √(3kT/m), with the density-of-states mass. It leaves out capture through excited or hydrogen-like states, other vibrations, Auger capture and light, so a real one can be far larger. The carrier is taken to be in its band, though many oxides trap holes by themselves. A host's atom between the sites, with an empty site beside it, has sometimes just swung aside by about 1 Å, with its bonds whole. A small v is a vacancy.", "notes_with_values_in_HSE06_unless_they_name_another_method": ["Some of these results are doubtful; see the notes after them."], "band_gap_eV": {"HSE06": 8.11, "DD-r²SCAN": 10.15, "HISS": 9.45, "r²SCAN": 7.15}, "level_above_valence_band_eV": {"HSE06": 0.73, "DD-r²SCAN": 1.78, "HISS": 1.23, "r²SCAN": 0.11}, "distance_between_the_minima_u½Å": {"HSE06": 1.54, "DD-r²SCAN": 1.6, "HISS": 1.6, "r²SCAN": 1.3}, "longest_move_of_an_atom_Å": {"HSE06": 0.14, "DD-r²SCAN": 0.17, "HISS": 0.17, "r²SCAN": 0.1}, "part_of_each_relaxation_energy_from_ions_beyond_the_cell_eV": 0.39, "states": [{"charge": 2, "net_spin_μB": 3, "structure_in_HSE06": "A 6-fold site of Al is empty. Of the host's other atoms, these have drawn together: O–O from 2.73 to 1.47 Å. Of the host's other atoms, these have drawn apart: O–Al from 1.97 to 2.96 Å.", "relaxation_is_a_rough_one_from_an_extended_curve_in": "r²SCAN", "relaxation_energy_eV": {"HSE06": 1.15, "DD-r²SCAN": 1.54, "HISS": 1.53, "r²SCAN": 0.74}, "phonon_energy_meV": {"HSE06": 57, "DD-r²SCAN": 62, "HISS": 62, "r²SCAN": 47}, "Huang_Rhys_factor": {"HSE06": 17.0, "DD-r²SCAN": 22.0, "HISS": 22.0, "r²SCAN": 11.0}}, {"charge": 1, "net_spin_μB": 2, "structure_in_HSE06": "A 6-fold site of Al is empty. Of the host's other atoms, these have drawn together: O–O from 2.73 to 1.47 Å. Of the host's other atoms, these have drawn apart: O–Al from 1.97 to 2.94 Å.", "relaxation_energy_eV": {"HSE06": 1.32, "DD-r²SCAN": 1.68, "HISS": 1.69, "r²SCAN": 0.86}, "phonon_energy_meV": {"HSE06": 64, "DD-r²SCAN": 67, "HISS": 67, "r²SCAN": 57}, "Huang_Rhys_factor": {"HSE06": 18.0, "DD-r²SCAN": 23.0, "HISS": 23.0, "r²SCAN": 12.0}}], "electron_capture": {"reaction": "v_Al(+2) + e⁻ → v_Al(+1)", "centre": "attractive", "energy_released_eV": {"HSE06": 7.38, "DD-r²SCAN": 8.37, "HISS": 8.22, "r²SCAN": 7.04}, "barrier_rests_on_an_extended_curve_in": "HSE06, DD-r²SCAN, HISS and r²SCAN", "barrier_on_the_curves_eV": {"HSE06": "over 2.5", "DD-r²SCAN": "over 2.5", "HISS": "over 2.5", "r²SCAN": "over 2.5"}, "Marcus's_barrier_eV": {"HSE06": "over 2.5", "DD-r²SCAN": "over 2.5", "HISS": "over 2.5", "r²SCAN": "over 2.5"}, "emitted_light_eV": {"HSE06": 6.06, "DD-r²SCAN": 6.69, "HISS": 6.53, "r²SCAN": 6.19}, "its_width_at_0_K_eV": {"DD-r²SCAN": 0.82, "HISS": 0.83, "r²SCAN": 0.57}, "absorbed_light_that_frees_the_carrier_eV": {"DD-r²SCAN": 9.91}, "doubts_on_the_cross_section": "In HSE06 the capture releases over three times its relaxation energy, where one vibration gives far too little, and other routes usually take over. An attractive centre often captures much faster through its hydrogen-like states.", "direct_multiphonon_cross_section_at_300_K_cm²": {"HSE06": "under 1e-24", "DD-r²SCAN": "under 1e-24", "HISS": "under 1e-24", "r²SCAN": "under 1e-24"}, "in_HSE06": {"coupling_eV_per_u½Å": 0.012, "coupling_taken_at": "v_Al(+1)", "Sommerfeld_factor_at_300_K": 20.0}}, "hole_capture": {"reaction": "v_Al(+1) + h⁺ → v_Al(+2)", "centre": "repulsive", "energy_released_eV": {"HSE06": 0.73, "DD-r²SCAN": 1.78, "HISS": 1.23, "r²SCAN": 0.11}, "barrier_rests_on_an_extended_curve_in": "DD-r²SCAN", "barrier_on_the_curves_eV": {"HSE06": 0.06, "DD-r²SCAN": 0.01, "HISS": 0.02}, "Marcus's_barrier_eV": {"HSE06": 0.05, "DD-r²SCAN": 0.0, "HISS": 0.02, "r²SCAN": 0.15}, "emitted_light_eV": {"DD-r²SCAN": 0.24}, "absorbed_light_that_frees_the_carrier_eV": {"HSE06": 2.05, "DD-r²SCAN": 3.46, "HISS": 2.91, "r²SCAN": 0.96}, "doubts_on_the_cross_section": "In HSE06 the curves cross close to the minimum at which the coupling was taken, where a coupling that is linear in the move vanishes, so the cross-section may be off tenfold or more, mostly by being too small.", "direct_multiphonon_cross_section_at_300_K_cm²": {"HSE06": 2.8e-19, "r²SCAN": 4.9e-20}, "in_HSE06": {"coupling_eV_per_u½Å": 0.064, "coupling_taken_at": "v_Al(+1)", "Sommerfeld_factor_at_300_K": 0.0013, "coefficient_at_300_K_cm³_per_s": 2.2e-12, "cross_section_cm²": {"150 K": 3e-20, "450 K": 8.7e-19}, "its_activation_energy_near_300_K_eV": 0.08}}, "agreement_between_methods": {"the_level_lies": {"in the gap's lower half": "HSE06, DD-r²SCAN, HISS and r²SCAN"}, "the_lower_barrier_on_the_curves_is": {"the hole's": "HSE06, DD-r²SCAN, HISS and r²SCAN"}, "the_electron's_capture_is": {"inverted": "HSE06, DD-r²SCAN, HISS and r²SCAN"}, "the_hole's_capture_is": {"not inverted": "HSE06, HISS and r²SCAN", "inverted": "DD-r²SCAN"}, "range_of_λ_among_the_hybrids_as_percent_of_its_mean": 25}, "atoms_in_HSE06": {"orbital_that_takes_the_carrier": "By Löwdin's projections at x = 0.5 and one k-point, which can make like atoms differ, it has 60% on O6 (mostly p), 15% on O8 (mostly p) and 6% on O3 (mostly p), and 4% on the half of the atoms that is furthest from the defect.", "bonds_and_near_distances_that_change_most_Å_from_+2_to_+1": ["O6–O8 2.39 → 2.61", "Al2–O7 1.931 → 2.056", "Al1–O6 1.945 → 1.821", "Al2–O6 1.880 → 1.763", "Al5–O8 2.041 → 1.945", "O6–O5 4.298 → 4.207", "O3–O1 3.295 → 3.384", "O4–O6 3.053 → 2.964", "Al3–O1 2.083 → 1.994", "Al4–O6 1.850 → 1.768"], "shortest_distances_between_a_vacancy's_neighbours_Å": ["O–O 1.47 → 1.47 (2.73 in the perfect crystal)", "O–O 2.55 → 2.57 (2.62 in the perfect crystal)", "O–O 2.63 → 2.62 (2.53 in the perfect crystal)", "O–O 2.67 → 2.64 (2.53 in the perfect crystal)", "O–O 2.70 → 2.68 (2.62 in the perfect crystal)", "O–O 2.71 → 2.70 (2.87 in the perfect crystal)"], "columns": "atom | place at x = 0, in Å from the defect's middle | move to x = 1, in Å | moments at x = 0 and 1, in μB | Bader charges likewise", "nearest_atoms": ["O1 | 1.41 0.34 0.18 | 0.04 0.06 0.04 | 0.06 0.03 | -0.79 -0.81", "O2 | 1.02 1.14 -0.99 | 0.01 0.03 0.03 | 0.00 0.00 | -0.94 -0.94", "O3 | -1.44 -0.02 -1.43 | -0.05 0.03 0.02 | 0.05 0.02 | -1.67 -1.69", "O4 | -1.04 -1.55 0.84 | -0.01 -0.01 0.01 | 0.73 0.72 | -1.05 -1.05", "O5 | -0.82 1.69 0.90 | 0.00 0.01 0.01 | 0.73 0.73 | -1.04 -1.04", "O6 | 0.83 -1.42 -1.57 | -0.07 0.04 0.08 | 0.68 0.01 | -1.09 -1.70", "Al1 | -0.07 -0.08 -2.66 | 0.03 -0.05 0.11 | 0.01 0.00 | 2.59 2.59", "Al2 | 2.39 -1.34 -0.53 | -0.12 0.00 -0.07 | 0.01 0.00 | 2.59 2.59", "Al3 | 2.36 1.48 1.64 | 0.00 0.01 -0.01 | 0.00 0.00 | 2.58 2.58", "Al4 | -0.07 -2.89 -2.23 | 0.07 0.08 0.03 | 0.01 0.00 | 2.59 2.59", "O7 | 3.74 -1.31 0.85 | -0.01 -0.01 0.00 | 0.00 0.00 | -1.72 -1.72", "O8 | 1.46 -2.73 -3.46 | 0.01 -0.07 -0.10 | 0.17 0.00 | -1.59 -1.72", "O9 | -3.11 0.12 -3.52 | -0.01 0.00 -0.01 | 0.00 0.00 | -1.72 -1.73", "Al5 | -0.03 -2.74 -4.86 | 0.03 -0.01 0.03 | 0.00 0.00 | 2.59 2.59"]}, "curves_in_HSE06": {"columns": "x | Q in u½Å | the cell's energy in eV above its own minimum, of v_Al(+2) | of v_Al(+1). Brackets mark a point that the curve leaves out, as one charge's electrons are changing their state there or before it, and a dash one that wasn't obtained.", "points": ["-1.63 | -2.52 | 2.605 | –", "-1.20 | -1.86 | 1.403 | –", "-0.79 | -1.23 | 0.604 | –", "-0.39 | -0.61 | 0.147 | (1.299)", "0.00 | 0.00 | 0.000 | (0.925)", "0.25 | 0.39 | 0.057 | 0.597", "0.50 | 0.77 | 0.220 | 0.279", "0.75 | 1.16 | 0.469 | 0.071", "1.00 | 1.54 | 0.758 | 0.000", "1.35 | 2.09 | (1.163) | 0.146", "1.71 | 2.65 | (1.682) | 0.607", "2.08 | 3.21 | – | 1.407", "2.45 | 3.79 | – | 2.609"]}, "host_crystal": {"primitive_cell_Å": ["-4.7596 0.0000 0.0000", "2.3798 -4.1219 0.0000", "-2.3798 1.3740 4.3321"], "supercell_matrix": [[-2, -3, -1], [0, 2, -1], [3, 0, -1]], "nearest_image_Å": 12.7, "means_over_directions_in_r²SCAN": {"optical_permittivity": 3.1, "static_permittivity": 10.1, "mean_longitudinal_optical_phonon_meV": 108}, "masses_of_one_band_and_valley_in_HSE06": {"electron": {"density_of_states": 0.38, "harmonic_mean": 0.38}, "hole": {"density_of_states": 2.1, "harmonic_mean": 0.9}}}, "notes_on_the_results": {"notes_with_values_in_HSE06_unless_they_name_another_method": ["The search for starts, in HSE06 or r²SCAN, met a state well under its own lowest v_Al(+2), at this charge or another, in which the host had rearranged further or another defect had formed. That state wasn't taken as a start.", "In r²SCAN the search's lowest v_Al(+1) had a net spin of 4 μB, but that method's values here are at HSE06's spin.", "In HSE06 the carrier changes its orbital on the defect between the minima. The curves keep to one orbital, so barriers beyond that change are less sure."]}, "run_times": ["HSE06 relaxation and search for lower electronic states in our DFT code, 3 runs (189 atoms): 24 to 32 s each on one H200.", "HSE06 in our DFT code: both charges' relaxations, the points of both curves, and the searches for lower electronic states (189 atoms): 177 s on one H200.", "HSE06 relaxation of the perfect supercell, and band edges in the primitive cell, in our DFT code (190 atoms): 22 s on one H200.", "HSE06 electron–phonon couplings with the band edges in our DFT code (189 atoms): 139 s on one H200.", "DD-r²SCAN in our DFT code: both charges' relaxations, the points of both curves, and the searches for lower electronic states (189 atoms): 258 s on one H200.", "DD-r²SCAN relaxation of the perfect supercell, and band edges in the primitive cell, in our DFT code (190 atoms): 14 s on one H200.", "HISS in our DFT code: both charges' relaxations, the points of both curves, and the searches for lower electronic states (189 atoms): 211 s on one H200.", "HISS relaxation of the perfect supercell, and band edges in the primitive cell, in our DFT code (190 atoms): 28 s on one H200.", "r²SCAN in our DFT code: both charges' relaxations, the points of both curves, and the searches for lower electronic states (189 atoms): 691 s on 32 vCPUs (AMD EPYC).", "r²SCAN relaxation of the perfect supercell, and band edges in the primitive cell, in our DFT code (190 atoms): 12 s on 32 vCPUs (AMD EPYC)."]}